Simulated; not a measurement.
{"formula": "Ba2Sr3CaTe6", "space_group": "C2/m", "property": "band gap under pressure", "method": {"name": "r²SCAN+rVV10, from cells of slightly less and more volume with the shape and atoms relaxed, at 0 K", "program": "dft", "known_error": "In our tests of r²SCAN on nine mostly stiff crystals without moments, the gap's dE/d ln V was on average 1.0 eV from the measured one and its dE/dP 7 meV per GPa, though a soft crystal's error per GPa can be many times that."}, "notes": ["The slopes leave out spin–orbit coupling, which can change them.", "The remaining notes are on the crystal's structure and ground state.", "The gap in r²SCAN+rVV10 is typically 20 to 30% too narrow, by our tests.", "With spin–orbit coupling a gap in r²SCAN+rVV10 is usually too narrow, so it needn't be nearer the real one than the gap without."], "structure": {"cell": {"a": 20.764, "b": 4.764, "c": 9.545, "beta": 103.29}, "sites": [["Ba", "4i", 0.3351, 0, 0.1694], ["Sr", "2a", 0, 0, 0], ["Sr", "4i", 0.3324, 0, 0.6644], ["Ca", "2c", 0, 0, 0.5], ["Te", "4i", 0.163, 0, 0.5723], ["Te", "4i", 0.1637, 0, 0.0914], ["Te", "4i", 0.4962, 0, 0.7387]], "relaxed_in": "r²SCAN+rVV10", "starting_structure": "a calculated one from the Alexandria database"}, "values": {"gap_slope_with_pressure_meV_per_GPa": -68.4, "gap_slope_with_log_volume_eV": 2.43, "least_direct_gap_slope_with_log_volume_eV": 2.24, "hydrostatic_bulk_modulus_GPa": 35.5}, "ground_state": {"method": "r²SCAN+rVV10", "program": "dft", "energy_above_hull_meV_per_atom": 24, "band_gap_eV": 1.94, "band_gap_with_spin_orbit_eV": 1.68, "magnetic_order": "none"}, "notes_on_the_results": {"notes": ["With 2% less and more volume (steps of 0.02 in ln V), and the shape and atoms relaxed, the pressure changes by +0.74 and −0.68 GPa, which is a bulk modulus of 35.5 GPa. Each 1% of volume changes a by 0.34%, b by 0.33% and c by 0.33%, and the angles too.", "The r²SCAN+rVV10 gap changes by −50 meV when squeezed and by +47 meV when stretched, so dE/d ln V is 2.43 eV and dE/dP is −68.4 meV per GPa.", "The least direct gap changes by −46 meV when squeezed and by +44 meV when stretched, so its dE/d ln V is 2.24 eV and its dE/dP is −63.0 meV per GPa."]}, "run_times": {"this_property": ["r²SCAN+rVV10 relaxation in a fixed cell, 7 runs (12 atoms, 96 k-points): from 12 s (1 step) to 23 s (3 steps) on 16 vCPUs (AMD EPYC), summing to 2.2 min.", "r²SCAN+rVV10 single point with band energies, 3 runs (12 atoms, 24 k-points, bands at 27 k-points): 9 to 11 s each on 16 vCPUs (AMD EPYC), summing to 30 s.", "Together these used 43 vCPU-minutes."]}}